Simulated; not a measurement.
{"formula": "HgNp(PO4)2", "space_group": "C2/m", "property": "effective masses", "method": {"name": "r²SCAN without spin–orbit coupling or phonons, as the bare bands' conductivity masses, averaged over each edge's carriers at 300 K", "program": "The DFT code and BoltzTraP2 26.3.1"}, "notes": ["A carrier's mass is the harmonic mean over directions.", "The distance to the next band is the least at one k-point, among the states within 0.1 eV of the edge.", "The masses are averaged over magnetic domains.", "The moments are held in their order, which a real crystal may have lost at 300 K. Another order, even of nearly the same energy, can halve or double a heavy mass.", "Values are capped at 50 mₑ. A heavier mass is only rough, and the interpolation's noise can make it far too light.", "In reality an actinide's 5f bands are much changed by spin–orbit coupling and by correlation, which are left out, so the figures for any edge that is made of them are only a rough guide.", "The remaining notes are on the crystal's structure and ground state.", "A partly filled 5f shell has several states in r²SCAN, and a calculation can end in one that is up to 0.1 eV per atom above the lowest, with another gap and another ranking of the magnetic orders.", "The ground state's moments on neptunium are the spins alone, without the orbital moments that spin–orbit coupling brings. The real moments on neptunium, and their order, may be quite different, or they may vanish.", "r²SCAN puts the filled 5f levels of neptunium too high and the empty ones too low, so the real gap may be much wider than r²SCAN's, as it was by 1.5 to 2 eV in our tests of three dioxides.", "With spin–orbit coupling a gap in r²SCAN is usually too narrow, so it needn't be nearer the real one than the gap without.", "r²SCAN can choose the wrong magnetic order, or give one to a crystal that really has none."], "caution": "Some of these results are doubtful; see the notes after them.", "structure": {"cell": {"a": 8.752, "b": 5.642, "c": 7.717, "beta": 100.28}, "sites": [["Hg", "2a", 0, 0, 0], ["Np", "2c", 0, 0, 0.5], ["P", "4i", 0.3275, 0, 0.268], ["O", "4i", 0.2263, 0, 0.4111], ["O", "4i", 0.2317, 0, 0.0802], ["O", "8j", 0.0691, 0.277, 0.7099]], "relaxed_in": "r²SCAN", "starting_structure": "a calculated one from the Alexandria database"}, "values": {"electron_mass_mₑ": 19, "electron_masses_by_direction_mₑ": {"at 2° from a": 9.8, "along b": 21, "at 2° from the normal to the ab plane": "over 50"}, "electron_density_of_states_mass_mₑ": 13, "effective_density_of_conduction_states_at_300_K_per_cm3": 1.1e+21, "distance_to_the_next_conduction_band_of_its_spin_eV": 0.0, "hole_mass_mₑ": "over 50", "hole_masses_by_direction_mₑ": {"along a": 42, "along b": "over 50", "normal to the ab plane": "over 50"}, "hole_density_of_states_mass_mₑ": 23, "effective_density_of_valence_states_at_300_K_per_cm3": 2.8e+21, "distance_to_the_next_valence_band_of_its_spin_eV": 0.02}, "ground_state": {"method": "r²SCAN", "program": "dft", "energy_above_hull_meV_per_atom": 5, "magnetic_order": "antiferromagnetic"}, "notes_on_the_results": {"notes": ["Electrons: 9.77 mₑ at 2° from a, 20.9 along b and 140 at 2° from the normal to the ab plane, with a harmonic mean of 19.1. Their density-of-states mass, with all bands and valleys, is 12.7 mₑ. At the edge's own wavevector, the next band of its spin lies 0.09 eV higher. Among the states within 0.1 eV of the edge, that vertical distance falls to zero.", "Holes: 41.7 mₑ along a, 84 along b and 720 normal to the ab plane, with a harmonic mean of 80. Their density-of-states mass, with all bands and valleys, is 23.2 mₑ. At the edge's own wavevector, the next band of its spin lies 0.06 eV lower. Among the states within 0.1 eV of the edge, that vertical distance falls to about 0.02 eV.", "The gap of these bands, 1.93 eV, is well under HSE06's, 3.99, so their edges may be other states than the real ones, or have other shapes.", "The magnetic cell is twice as large as the crystal's primitive cell. That folds the bands, so the next band can be the same one, brought from another wavevector."], "on_the_method": {"known_error": "We have no test on magnets or on bands as narrow as its electrons' and holes', whose masses depend strongly on the functional, and whose real carriers often hop as small polarons."}}, "run_times": {"this_property": ["r²SCAN single point with band energies, 4 runs (24 atoms, 112 k-points, spin-polarised): from 5.0 min (bands at 320 k-points) to 6.4 min (bands at 226 k-points) on 16 vCPUs (Intel Xeon), summing to 23 min.", "BoltzTraP2, band interpolation and Boltzmann transport (24 atoms, 16 bands, 260 irreducible k-points): 7 s on 4 vCPUs (AMD EPYC).", "Together these used 6.0 vCPU-hours."]}}